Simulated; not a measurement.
{"formula": "PdAs2F8", "space_group": "C2/m", "property": "spin–orbit splittings at the band edges", "method": {"name": "r²SCAN with spin–orbit coupling", "program": "dft", "known_error": "In our tests on 11 semiconductors with no atom heavier than tellurium, r²SCAN's split-off energies were typically 5% under the measured ones (in Carrier and Wei, arXiv:cond-mat/0403409), while its gaps are usually too narrow, and its spin splittings have had only one test against measurement (Sakano et al., arXiv:1205.3005)."}, "notes": ["The bands, and so the gap, were made self-consistent with spin–orbit coupling, with no atom moved.", "The crystal has an inversion, which with time reversal keeps every level twofold, so no band's spins are split.", "Coordinates of k are in the reciprocal axes of the conventional cell."], "caution": "The crystal's structure or ground state is in some doubt; see the notes after the results.", "structure": {"cell": {"a": 11.231, "b": 6.665, "c": 5.179, "beta": 120.99}, "sites": [["Pd", "2a", 0, 0, 0], ["As", "4i", 0.3305, 0, 0.9339], ["F", "4i", 0.1642, 0, 0.6233], ["F", "4i", 0.4036, 0, 0.7044], ["F", "8j", 0.1516, 0.1974, 0.0901]], "relaxed_in": "r²SCAN+rVV10", "starting_structure": "a calculated one from the Alexandria database"}, "values": {"r²SCAN_gap_without_the_coupling_eV": 0.95, "r²SCAN_gap_with_the_coupling_eV": 0.92, "valence_top_at": "zone-boundary point k = (0, 0, 0.5)", "conduction_bottom_at": "zone-boundary point k = (0, 0, 0.5)", "valence_spin_splitting_meV": 0, "valence_spin_splitting_coefficient_α_eV_Å": 0, "conduction_spin_splitting_meV": 0, "conduction_spin_splitting_coefficient_α_eV_Å": 0}, "ground_state": {"method": "r²SCAN+rVV10", "program": "dft", "energy_above_hull_meV_per_atom": 132, "magnetic_order": "none"}, "notes_on_the_results": {"notes": ["Without the coupling, neither edge is a threefold level that lies clear of the other bands, so no split-off energy is given.", "The remaining notes are on the crystal's structure and ground state.", "The crystal's relaxation moved far from the starting structure.", "In our tests on compounds of Rh, Ir, Pd, Pt or Au with oxygen or a halogen, so narrow a gap in r²SCAN+rVV10 was typically 45 to 65% narrower than HSE06's, which may itself be too wide."]}, "run_times": {"this_property": ["r²SCAN single point, 2 runs (11 atoms): 8 s (60 k-points) and 16 s (252 k-points) on 4 vCPUs (AMD EPYC).", "r²SCAN single point with band energies (11 atoms, 144 k-points, bands at 223 k-points): 11 s on 16 vCPUs (AMD EPYC).", "r²SCAN single point with band energies (11 atoms, 144 k-points, bands at 28 k-points): 14 s on 4 vCPUs (AMD EPYC).", "r²SCAN+SOC single point with band energies (11 atoms, 100 k-points, with a search for the band edges over many further k-points): 10 s on 16 vCPUs (AMD EPYC).", "Together these used 8.1 vCPU-minutes."]}}